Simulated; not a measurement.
{"material": "amorphous Y₀.₈Ga₀.₂O₀.₉₁N₀.₃₉ on 4H-SiC", "family": "amorphous insulators on GaN and silicon carbide", "design": {"channel": "4H-SiC", "host": "Y", "guest": "Ga", "share": 0.2, "nitrogen": 0.3}, "what": "one cell of amorphous Y₀.₈Ga₀.₂O₀.₉₁N₀.₃₉", "formula": "Ga9Y37N18O42", "method": "Quenched from the melt with the learned potential PET-MAD, which also gave the vibrations, and relaxed with its cell in r²SCAN (our DFT code). The gap with vibrations is from one snapshot, so its difference from the gap at rest is noisy. A gap is at Γ. It passes over one filled level for every 20 anions, and up to as many empty ones that are spread over fewer than ten atoms. The optical permittivity is from r²SCAN in VASP.", "check_against_measurements": {"summary": "Barriers for holes were compared with 18 photoemission values from three groups, mostly of simple oxides on GaN. A change of insulator within one group's values was 0.63 eV off, against 1.03 eV for predicting no change, but among the metal oxides alone it was hardly better than predicting no change. Barriers for electrons failed the same check (1.6 eV off, no better than no change), and oxynitrides, the interface's own dipole and the other properties are unchecked.", "properties": {"barrier for holes": {"bar": "missed, with an error in a change of 0.63 eV, where 0.5 was allowed and predicting no change gives 1.03", "least_change_taken_as_resolved": "0.65 eV"}}, "failed": {"barrier for electrons": "an error in a change of 1.63 eV, against a bar of 0.50 and 1.60 for predicting no change"}}, "known_limit": "Against 12 measured cases on GaN and SiC, ten of this method's conduction edges were within about 0.8 eV, as often high as low. MgO's was about 3 eV too low, and that of an oxide of Al and Ti 1.5 eV too high. So a change in the barrier for electrons between insulators was no better than predicting none.", "caveats": ["By our own rule, a cell is partly crystallised if its cations' strongest Bragg peak is over half a perfect crystal's. Glassy ones have 0.15 to 0.4 of it, and some lie between.", "The hybrid's gaps of these glasses can miss those of real films by about 2 eV either way. Silica's is 9.9 eV against a measured 8.9 (Afanas'ev and Stesmans, 2000), and MgO's barriers on GaN are 2.3 eV for holes and 0.1 for electrons, against a measured 1.2 and 2.8 (Supardan and colleagues, 2019)."], "quench_ps": 13.8, "partly_crystallised": false, "density_g_cm3": 5.005, "optical_permittivity_zz": 4.44, "gap_ev": {"r2scan": 2.58, "hse06": 3.372, "dielectric_dependent_pbe0": 3.908, "dielectric_dependent_pbe0_with_vibrations": 3.913}, "cations": {"Ga": {"anions_around": 3.889, "median_bond_angstrom": 1.912}, "Y": {"anions_around": 5.784, "median_bond_angstrom": 2.314}}, "largest_force_left_ev_angstrom": 0.018, "structure_from_learned_potential": {"lattice_angstrom": [[11.738, 0.0, 0.0], [0.0, 11.738, 0.0], [0.0, 0.0, 11.738]], "sites_fractional": [["O", 0.4463, 0.1339, 0.4889], ["O", 0.5745, 0.9696, 0.8823], ["O", 0.067, 0.2132, 0.5017], ["Y", 0.541, 0.579, 0.1785], ["N", 0.1554, 0.6989, 0.2518], ["O", 0.1549, 0.5357, 0.78], ["Y", 0.9887, 0.4272, 0.7868], ["Y", 0.2728, 0.8678, 0.6287], ["Y", 0.5171, 0.5678, 0.8854], ["O", 0.7001, 0.121, 0.075], ["Y", 0.6344, 0.1415, 0.9033], ["O", 0.5889, 0.4194, 0.2498], ["N", 0.1101, 0.4457, 0.2624], ["Y", 0.5733, 0.0247, 0.1923], ["Y", 0.429, 0.2985, 0.9794], ["O", 0.7394, 0.8085, 0.8183], ["Y", 0.8271, 0.7997, 0.2582], ["Y", 0.0712, 0.7074, 0.8267], ["O", 0.9479, 0.1899, 0.0273], ["O", 0.1815, 0.4937, 0.5147], ["Ga", 0.7534, 0.2247, 0.3837], ["Y", 0.1295, 0.8627, 0.3484], ["Y", 0.5518, 0.744, 0.4168], ["Y", 0.4994, 0.3025, 0.374], ["N", 0.2692, 0.2374, 0.6402], ["N", 0.1302, 0.9969, 0.6242], ["Y", 0.0246, 0.3908, 0.4463], ["O", 0.5061, 0.7393, 0.8341], ["O", 0.4406, 0.1194, 0.0815], ["N", 0.6649, 0.5177, 0.7632], ["Ga", 0.0295, 0.5971, 0.2513], ["O", 0.613, 0.2456, 0.7094], ["O", 0.4009, 0.5838, 0.0469], ["O", 0.6482, 0.6323, 0.0247], ["Y", 0.7763, 0.4943, 0.3308], ["N", 0.6124, 0.3463, 0.9737], ["Ga", 0.2241, 0.3413, 0.2151], ["N", 0.8301, 0.3103, 0.7988], ["O", 0.9563, 0.9383, 0.1968], ["Ga", 0.9093, 0.1915, 0.8705], ["N", 0.9436, 0.895, 0.43], ["O", 0.4426, 0.1668, 0.8605], ["O", 0.1617, 0.0476, 0.3488], ["Y", 0.4441, 0.149, 0.6769], ["Y", 0.039, 0.6334, 0.5402], ["Ga", 0.4878, 0.9926, 0.4336], ["Ga", 0.8551, 0.9179, 0.8161], ["N", 0.9691, 0.7541, 0.6671], ["O", 0.2059, 0.8341, 0.795], ["N", 0.805, 0.0677, 0.8582], ["Y", 0.3929, 0.9921, 0.9284], ["O", 0.815, 0.1166, 0.4843], ["Y", 0.1363, 0.2311, 0.9755], ["Y", 0.8585, 0.0178, 0.0561], ["O", 0.4472, 0.8666, 0.5268], ["O", 0.8739, 0.9736, 0.6639], ["Y", 0.6176, 0.8166, 0.9803], ["Y", 0.2902, 0.4244, 0.6585], ["N", 0.6265, 0.1805, 0.2982], ["O", 0.0575, 0.4082, 0.9741], ["O", 0.2708, 0.3514, 0.0562], ["O", 0.2187, 0.0618, 0.9662], ["Y", 0.2587, 0.5961, 0.3698], ["Ga", 0.7033, 0.3872, 0.8492], ["O", 0.6829, 0.6588, 0.303], ["O", 0.3946, 0.9746, 0.7298], ["O", 0.1971, 0.7489, 0.4906], ["O", 0.6245, 0.9162, 0.3724], ["Y", 0.6896, 0.2942, 0.1454], ["O", 0.3757, 0.4405, 0.8423], ["Ga", 0.9981, 0.8977, 0.5892], ["Y", 0.0591, 0.8098, 0.0884], ["N", 0.0566, 0.1938, 0.7979], ["Y", 0.2295, 0.5139, 0.9599], ["O", 0.6751, 0.7631, 0.5771], ["O", 0.4112, 0.999, 0.298], ["O", 0.9597, 0.4755, 0.6101], ["Y", 0.1107, 0.9887, 0.8309], ["Y", 0.7762, 0.1482, 0.668], ["O", 0.7227, 0.8903, 0.1259], ["N", 0.9755, 0.8854, 0.9241], ["Y", 0.7916, 0.6664, 0.7119], ["N", 0.892, 0.2765, 0.3154], ["Y", 0.8296, 0.5812, 0.0229], ["O", 0.7045, 0.3655, 0.4628], ["O", 0.1736, 0.6895, 0.9961], ["O", 0.2115, 0.9007, 0.1628], ["O", 0.8161, 0.4396, 0.1436], ["O", 0.4484, 0.4106, 0.5488], ["Y", 0.6142, 0.4055, 0.618], ["Y", 0.9793, 0.3384, 0.1571], ["Y", 0.2583, 0.169, 0.4524], ["Y", 0.9797, 0.0981, 0.3736], ["O", 0.1297, 0.2111, 0.1657], ["Ga", 0.1234, 0.165, 0.6532], ["N", 0.9235, 0.6801, 0.1484], ["Y", 0.76, 0.9288, 0.5123], ["O", 0.6385, 0.0222, 0.6288], ["N", 0.3255, 0.2725, 0.3112], ["O", 0.4568, 0.8665, 0.0659], ["Y", 0.2752, 0.0734, 0.1858], ["Y", 0.3228, 0.7469, 0.1337], ["O", 0.9097, 0.5906, 0.8529], ["Y", 0.5607, 0.8706, 0.7105], ["N", 0.9386, 0.5702, 0.3866], ["N", 0.4212, 0.6678, 0.2966]]}, "structure_after_r2scan": {"lattice_angstrom": [[11.739, -0.066, -0.073], [-0.066, 11.575, 0.016], [-0.073, 0.016, 11.82]], "sites_fractional": [["O", 0.445, 0.1338, 0.4902], ["O", 0.5733, 0.9705, 0.8805], ["O", 0.0666, 0.211, 0.4974], ["Y", 0.5413, 0.5805, 0.1788], ["N", 0.1564, 0.7001, 0.2525], ["O", 0.1548, 0.5386, 0.779], ["Y", 0.9895, 0.4262, 0.7864], ["Y", 0.273, 0.8666, 0.632], ["Y", 0.516, 0.5657, 0.8874], ["O", 0.698, 0.1201, 0.0727], ["Y", 0.6353, 0.1447, 0.9001], ["O", 0.5894, 0.419, 0.2491], ["N", 0.1099, 0.4461, 0.2622], ["Y", 0.5711, 0.0193, 0.1903], ["Y", 0.4281, 0.2961, 0.9829], ["O", 0.7384, 0.8077, 0.8184], ["Y", 0.8281, 0.7993, 0.2588], ["Y", 0.0701, 0.7088, 0.8299], ["O", 0.9482, 0.19, 0.0251], ["O", 0.1808, 0.4907, 0.5147], ["Ga", 0.753, 0.2223, 0.3837], ["Y", 0.1344, 0.8615, 0.352], ["Y", 0.5508, 0.7413, 0.4186], ["Y", 0.5029, 0.3029, 0.3757], ["N", 0.267, 0.2397, 0.6403], ["N", 0.133, 0.998, 0.625], ["Y", 0.0226, 0.3899, 0.4456], ["O", 0.5026, 0.7386, 0.8333], ["O", 0.439, 0.1202, 0.0828], ["N", 0.6631, 0.5205, 0.765], ["Ga", 0.0282, 0.5982, 0.2521], ["O", 0.6124, 0.2434, 0.7062], ["O", 0.4008, 0.584, 0.047], ["O", 0.6476, 0.6326, 0.0249], ["Y", 0.7768, 0.4935, 0.3281], ["N", 0.6107, 0.3485, 0.9739], ["Ga", 0.2232, 0.342, 0.2151], ["N", 0.8273, 0.3118, 0.801], ["O", 0.9554, 0.9435, 0.1983], ["Ga", 0.9084, 0.1913, 0.8693], ["N", 0.9469, 0.8939, 0.4301], ["O", 0.4423, 0.1668, 0.8609], ["O", 0.1643, 0.0487, 0.3485], ["Y", 0.4401, 0.1529, 0.6783], ["Y", 0.0401, 0.632, 0.5429], ["Ga", 0.4886, 0.9923, 0.434], ["Ga", 0.8561, 0.9175, 0.8154], ["N", 0.9712, 0.754, 0.668], ["O", 0.2079, 0.8369, 0.7987], ["N", 0.8037, 0.0662, 0.8573], ["Y", 0.3917, 0.9899, 0.9264], ["O", 0.8171, 0.1147, 0.4835], ["Y", 0.1347, 0.2316, 0.977], ["Y", 0.8557, 0.0179, 0.0551], ["O", 0.4472, 0.8649, 0.5282], ["O", 0.877, 0.9735, 0.6639], ["Y", 0.6171, 0.8173, 0.9784], ["Y", 0.2906, 0.4276, 0.6597], ["N", 0.6249, 0.1773, 0.2981], ["O", 0.0589, 0.4103, 0.9736], ["O", 0.2709, 0.3514, 0.0579], ["O", 0.2193, 0.0633, 0.9637], ["Y", 0.2572, 0.5916, 0.3694], ["Ga", 0.7041, 0.3914, 0.853], ["O", 0.6831, 0.6601, 0.3049], ["O", 0.3959, 0.9752, 0.7284], ["O", 0.1978, 0.7461, 0.4932], ["O", 0.6244, 0.9148, 0.3743], ["Y", 0.6897, 0.2929, 0.147], ["O", 0.3723, 0.4394, 0.8443], ["Ga", 0.0003, 0.8989, 0.5889], ["Y", 0.0607, 0.8136, 0.0902], ["N", 0.0545, 0.1975, 0.7956], ["Y", 0.2308, 0.5152, 0.9593], ["O", 0.6748, 0.7575, 0.5772], ["O", 0.4124, 0.9949, 0.2976], ["O", 0.9602, 0.4702, 0.6087], ["Y", 0.1108, 0.9907, 0.829], ["Y", 0.7756, 0.1466, 0.6655], ["O", 0.7223, 0.8886, 0.1265], ["N", 0.9768, 0.8855, 0.9236], ["Y", 0.7915, 0.6665, 0.7126], ["N", 0.8866, 0.276, 0.3093], ["Y", 0.8287, 0.5837, 0.0205], ["O", 0.7031, 0.3651, 0.4625], ["O", 0.1739, 0.6911, 0.9989], ["O", 0.214, 0.9025, 0.1623], ["O", 0.8164, 0.4419, 0.1408], ["O", 0.45, 0.414, 0.5536], ["Y", 0.6174, 0.4065, 0.6194], ["Y", 0.9784, 0.3396, 0.1546], ["Y", 0.2581, 0.1731, 0.4528], ["Y", 0.9796, 0.0935, 0.366], ["O", 0.1282, 0.2113, 0.1664], ["Ga", 0.1205, 0.1668, 0.651], ["N", 0.9235, 0.6821, 0.148], ["Y", 0.7621, 0.9248, 0.5123], ["O", 0.6425, 0.018, 0.6252], ["N", 0.3275, 0.2763, 0.3115], ["O", 0.4602, 0.8667, 0.067], ["Y", 0.2775, 0.0758, 0.1872], ["Y", 0.3228, 0.7468, 0.1363], ["O", 0.9098, 0.5905, 0.8524], ["Y", 0.5604, 0.8696, 0.7093], ["N", 0.9391, 0.57, 0.3864], ["N", 0.4201, 0.6643, 0.297]]}, "run_times": ["r²SCAN and HSE06 on the channel's crystal in our DFT code (8 atoms): 8 s on 16 vCPUs (Intel Xeon).", "melt, quench and vibrations of the glass with PET-MAD, 6 runs (106 atoms): 1,852 to 4,318 s each on 4 vCPUs (AMD EPYC).", "r²SCAN relaxation of the glass in our DFT code, 6 runs (106 atoms): 170 to 486 s each on 16 vCPUs (Intel Xeon).", "levels of the glass in our DFT code, once with HSE06 and twice with dielectric-dependent PBE0, 6 runs (106 atoms): 339 to 698 s each on 16 vCPUs (Intel Xeon).", "melt and quench of the insulator on the channel with PET-MAD, 10 runs (282 atoms): 1,241 to 2,093 s each on 16 vCPUs (AMD EPYC).", "r²SCAN relaxation of the stack in our DFT code, 10 runs (378 atoms): 230 to 674 s each on 16 vCPUs (Intel Xeon)."]}